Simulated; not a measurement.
{"formula": "Ca5In4Ge", "space_group": "P4/mmm", "property": "optical response and colour of a metal", "method": {"name": "r²SCAN", "program": "dft", "known_error": "In our tests on 21 metals, its reflectance near 633 nm missed the measured one by 4 percentage points in the median, but by 19 to 28 in copper, TiN and AuAl₂, and in an earlier test by 38 in VN."}, "notes": ["The spectrum is that of independent particles, without local fields or spin–orbit coupling. The free electrons' damping isn't calculated, but taken as 0.1 eV. The transitions between bands are smeared by 0.1 eV, and their lifetimes, which would smooth peaks and dips, are left out.", "A reflectance is a flat surface's at normal incidence, and the colour is that of its mirror reflection in daylight. They and ε are means over polarisations. The film is free-standing and has that mean ε, and the sunlight is AM1.5G. The sphere is far smaller than the wavelength, and a value for a range is a mean over photon energy. The dip is the lowest clear local minimum from 390 to 750 nm, and its place is only rough.", "The lowest plasmon is taken as the first energy at which ε₁ rises through zero with an ε₂ under 2, or under 5 if that zero is sharp. The strongest peak of energy loss can lie far higher. Over 8 eV ε₁ often grazes zero, so the plasmon can be many eV wide, and another zero could have counted. Its energy hasn't been tested against measurement."], "structure": {"cell": {"a": 3.786, "c": 19.067}, "sites": [["Ca", "1a", 0, 0, 0], ["Ca", "2g", 0, 0, 0.2056], ["Ca", "2g", 0, 0, 0.4117], ["In", "2h", 0.5, 0.5, 0.1036], ["In", "2h", 0.5, 0.5, 0.306], ["Ge", "1d", 0.5, 0.5, 0.5]], "relaxed_in": "r²SCAN", "starting_structure": "a calculated one from the Alexandria database"}, "values": {"unscreened_plasma_energy_of_free_electrons_eV": 5.56, "least_unscreened_plasma_energy_over_polarisations_eV": 4.97, "polarisation_of_plasmon_and_onset": "across c", "lowest_plasmon_eV": 11.65, "interband_onset_eV": null, "reflectance_percent": {"450 nm": 52, "550 nm": 60, "633 nm": 70, "650 nm": 71}, "permittivity_at_633_nm": {"ε1": -11, "ε2": 10}, "dip_in_reflectance": {"wavelength_nm": 480, "reflectance_percent": 50}, "interband_ε2": {"0.5 eV": 43, "0.75 eV": 25, "1 eV": 18, "1.25 eV": 16, "1.5 eV": 17, "2 eV": 9.3, "3 eV": 8.4, "5 eV": 4.7}, "plasmonic_quality_−ε1/ε2_at_633_nm": 1.1, "colour_CIELAB": {"L*": 82, "a*": 6, "b*": 9, "C*": 10}, "sunlight_absorbed_by_an_opaque_piece_percent": 31, "daylight_through_a_10_nm_film_percent": 41, "width_of_hyperbolic_range_eV": 0.0, "absorption_of_a_small_sphere_in_water_um2_per_um3": {"400 to 700 nm": 26, "700 to 1350 nm": 5.3}, "mean_interband_ε2_from_800_to_2500_nm": 21}, "ground_state": {"method": "r²SCAN", "program": "dft", "energy_above_hull_meV_per_atom": 61, "magnetic_order": "none"}, "notes_on_the_results": {"notes": ["The free electrons' plasma energy is 5.56 eV (5.8 across c and 5.0 along c). The plasmon is given for light polarised across c, where the crystal conducts best. With the transitions between bands, the lowest plasmon lies at 11.65 eV, where that polarisation's ε₁ rises through zero and ε₂, with the free electrons' part, is 0.22.", "Up to 8 eV, the mean ε₂ of the transitions between bands has a local peak of 9.8 at 2.8 eV. For light polarised across c, the ε₂ of the transitions between bands is already over 1 at 0.3 eV, the lowest energy that is looked at, so no onset is given. A clear window, in which it stays under 1 just above the plasmon, is looked for only where the plasmon lies under 5 eV.", "At 633 nm, depending on the polarisation, it reflects 71% across c and 68% along c, a contrast of 3 points.", "The absorption of a small sphere of it in water has no strong, clear peak between 0.5 and 5 eV, but rises to 96 μm² per μm³ by 5 eV. The sphere's plasmon needs ε₁ near −3.5 and a small ε₂."]}, "run_times": {"this_property": ["r²SCAN single point with independent-particle optics (10 atoms, 256 k-points, 128-point k-mesh for the optics, 162 bands, k·p interpolation between the k-points): 2.1 min on 4 vCPUs (AMD EPYC)."]}}